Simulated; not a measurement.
{"formula": "BiInS3", "space_group": "Pnma", "property": "electric field gradients and quadrupole couplings", "method": {"name": "r²SCAN+rVV10", "program": "dft", "known_error": "In our tests on 74 crystals, 83 quadrupole couplings of various elements lay typically 10% from the measured ones, and within 25% four times in five, though small ones can be far off."}, "notes": ["The gradients are for atoms at rest. Vzz is the tensor's principal value of largest size. A coupling is the size of eQVzz/h, for the isotope's tabulated quadrupole moment Q (Stone, IAEA, INDC(NDS)-0833, 2021, and for Bi arXiv:2503.19488). A site's number counts its element's sites in the structure's order. The gradients are calculated with harder PAW data than usual, which can change the gradients at elements other than Bi by about a tenth.", "Spin–orbit coupling is left out, which can move the gradients at and beside Bi and In. In our tests it moved some heavy elements' by next to nothing, and Bi's in Bi₂Se₃ by over half.", "The remaining notes are on the crystal's structure and ground state.", "Without spin–orbit coupling, the gap in r²SCAN+rVV10 of a compound of Pb, Bi or Po can be far wider than the real one, as it is in PbTe and Bi₂Te₃.", "With spin–orbit coupling a gap in r²SCAN+rVV10 is usually too narrow, so it needn't be nearer the real one than the gap without."], "caution": "The crystal's structure or ground state is in some doubt; see the notes after the results.", "structure": {"cell": {"a": 9.333, "b": 3.903, "c": 13.11}, "sites": [["Bi", "4c", 0.0166, 0.25, 0.155], ["In", "4c", 0.1571, 0.25, 0.5428], ["S", "4c", 0.1605, 0.25, 0.9776], ["S", "4c", 0.3053, 0.25, 0.7094], ["S", "4c", 0.4965, 0.25, 0.1153]], "relaxed_in": "r²SCAN+rVV10", "starting_structure": "a calculated one from the Alexandria database"}, "values": {"sites": {"Bi": {"Vzz_1e21_V_per_m2": -23.1, "asymmetry": 0.54, "Vzz_axis": "at 60° to its shortest bond (to S)", "isotope": "209Bi", "quadrupole_coupling_size_MHz": 235, "highest_NQR_line_MHz": 38.3}, "In": {"Vzz_1e21_V_per_m2": -5.96, "asymmetry": 0.76, "isotope": "115In", "quadrupole_coupling_size_MHz": 111, "highest_NQR_line_MHz": 17.6}, "S1": {"Vzz_1e21_V_per_m2": 3.16, "asymmetry": 0.2, "isotope": "33S", "quadrupole_coupling_size_MHz": 5.3, "highest_NQR_line_MHz": 2.67}, "S2": {"Vzz_1e21_V_per_m2": -6.77, "asymmetry": 0.19, "isotope": "33S", "quadrupole_coupling_size_MHz": 11.4, "highest_NQR_line_MHz": 5.72}, "S3": {"Vzz_1e21_V_per_m2": 2.74, "asymmetry": 0.69, "isotope": "33S", "quadrupole_coupling_size_MHz": 4.59, "highest_NQR_line_MHz": 2.47}}}, "ground_state": {"method": "r²SCAN+rVV10", "program": "dft", "energy_above_hull_meV_per_atom": 0, "magnetic_order": "none"}, "notes_on_the_results": {"notes": ["By Löwdin's projections, Bi's p orbital along the axis of Vzz holds 0.78 electrons, and the two across it 0.71 each on average. These counts move charge from anions to cations, so they compare only between sites with like neighbours, and to about 0.03 electron. So small an imbalance says little about the gradient.", "The remaining notes are on the crystal's structure and ground state.", "Learned potentials relaxed some other structures of this formula and put them higher, and DFT didn't calculate them, so one may still be lower."]}, "run_times": {"this_property": ["r²SCAN+rVV10 single point with electric field gradients (20 atoms, 84 k-points, 800 eV cutoff): 16 s on 16 vCPUs (AMD EPYC).", "r²SCAN+rVV10 single point (20 atoms, 84 k-points): 18 s on 16 vCPUs (Intel Xeon).", "Together these used 9.1 vCPU-minutes."]}}